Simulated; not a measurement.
{"formula": "K2LaInBr6", "space_group": "P2_1/c", "property": "relaxed structure and formation energy", "method": {"name": "r²SCAN+rVV10", "program": "dft"}, "notes": ["A learned potential took the relaxation's first steps, and DFT finished it. No distortion of lower symmetry was looked for, except any that an order of spins or orbitals brings, so the crystal may be unstable against one.", "The hull is built from a list of measured and predicted phases of these elements, in the same method. Most of those were relaxed by a learned potential and then loosely by DFT, which in a few left the potential's cell as it was.", "A label such as Br1 counts that element's sites, in the structure's order.", "Our list of phases has no other structure of this formula, so none was compared.", "The gap of a halide in r²SCAN+rVV10 is typically 25 to 35% too narrow, by our tests."], "structure": {"cell": {"a": 7.638, "b": 8.539, "c": 12.956, "beta": 121.35}, "sites": [["K", "4e", 0.3034, 0.0984, 0.7591], ["La", "2a", 0, 0, 0], ["In", "2d", 0.5, 0, 0.5], ["Br", "4e", 0.0846, 0.0664, 0.2439], ["Br", "4e", 0.2361, 0.7062, 0.0812], ["Br", "4e", 0.3756, 0.1696, 0.0601]], "relaxed_in": "r²SCAN+rVV10", "before_relaxation": {"source": "a calculated one from the Alexandria database", "space_group": "P2_1/c", "cell": {"a": 7.953, "b": 8.558, "c": 13.854, "beta": 123.46}, "sites": [["K", "4e", 0.2897, 0.0841, 0.7559], ["La", "2a", 0, 0, 0], ["In", "2d", 0.5, 0, 0.5], ["Br", "4e", 0.0948, 0.0593, 0.2354], ["Br", "4e", 0.246, 0.7112, 0.078], ["Br", "4e", 0.3636, 0.1789, 0.064]]}}, "values": {"formation_energy_eV_per_atom": -1.824, "energy_above_hull_meV_per_atom": 67, "cohesive_energy_eV_per_atom": 3.58, "band_gap_eV": 3.19, "gap_is_direct": false, "least_direct_gap_eV": 3.21, "density_g_per_cm3": 3.73, "volume_Å3_per_atom": 36.08, "magnetic_order": "none", "dimensions_of_bonding": 3, "is_polar": false, "nearest_neighbours_Å": {"La–Br": 2.93, "In–Br": 3.2, "K–Br": 3.26}, "neighbours": {"K": "7 Br at 3.26 to 3.69 Å [1 more Br at 4.29 Å]", "La": "6 Br (4 at 2.93 and 2 at 2.95 Å) [LaBr₆ octahedron]", "In": "6 Br (2 at 3.20, 2 at 3.23 and 2 at 3.24 Å) [InBr₆ octahedron, angles 81 to 99°]", "Br1": "1 La at 2.93 Å, 1 In at 3.23 Å and 2 K at 3.26 and 3.27 Å", "Br2": "1 La at 2.95 Å, 1 In at 3.24 Å and 2 K at 3.33 and 3.44 Å", "Br3": "1 La at 2.93 Å, 1 In at 3.20 Å and 3 K (1 at 3.28, 1 at 3.52 and 1 at 3.69 Å)"}, "lowest_mixture_of_other_formulas": [{"formula": "K2LaBr5", "space_group": "Pnma", "share_of_atoms": 0.8, "formation_energy_eV_per_atom": -2.177, "structure_is_from": "the Materials Project"}, {"formula": "InBr", "space_group": "Cmcm", "share_of_atoms": 0.2, "formation_energy_eV_per_atom": -0.741, "structure_is_from": "the Materials Project"}], "energy_above_that_mixture_meV_per_atom": 67}, "notes_on_the_results": {"notes": ["Through its 6 Br, La shares corners with 6 In. Through its 6 Br, In shares corners with 6 La. That count leaves out K.", "The formation energy is relative to bcc K, double hcp La, fcc In and solid Br₂.", "No moments survive from a start with parallel spins.", "The band gap is indirect, from the zone-boundary point k = (0.5, 0, 0) to the zone-boundary point k = (0.5, 0.5, −0.5). The least direct gap lies at the zone-boundary point k = (0.5, 0, 0). Here k is in the reciprocal axes of the conventional cell."], "on_the_method": {"known_error": "On compounds with a large volume per atom in our tests, it missed measured formation enthalpies by 0.06 eV per atom and volumes by 1.7% on average. Its competing phases and elements may have used any of our builds. Put on one zero, their energies agreed within 0.13 meV per atom in nine of ten, but about one magnetic run in fifty ended in another state."}}, "run_times": {"relaxation_and_ground_state": ["The learned potential PET-MAD, first guess at the structure, which DFT may not use (20 atoms): 17 s on 4 vCPUs (AMD EPYC).", "r²SCAN+rVV10 single point (20 atoms, 12 k-points, spin-polarised): 12 s on 16 vCPUs (Intel Xeon).", "r²SCAN+rVV10 relaxation, 2 runs (20 atoms): 9 s (60 k-points, 2 steps) and 13 s (12 k-points, 6 steps) on 16 vCPUs.", "r²SCAN+rVV10 single point with band energies, 4 runs (20 atoms, 12 k-points): from 11 s (bands at 20 k-points) to 26 s (bands at 52 k-points) on 16 vCPUs (Intel Xeon), summing to 66 s.", "Together these used 28 vCPU-minutes."]}}